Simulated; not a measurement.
{"formula": "Mg3MoN4", "space_group": "Pmn2_1", "property": "point defect", "of": {"defect": "interstitial N"}, "method": {"name": "HSE06 supercell at one k-point, with the atoms held where r²SCAN left them after a search in PBEsol, and corrected for its size", "program": "VASP 6.6.1, with our DFT code for the band gap and the permittivities, and pydefect 0.10.1 for the correction", "known_error": "This sort of defect wasn't checked systematically, but donors' levels deeper than 0.1 eV were 0.3 eV from measured ones on average, and anion vacancies' 0.5 eV."}, "notes": ["Charges from +3 to −3 were calculated, in a supercell of 64 atoms whose images lie 10.3 Å apart. There, at one mean-value k-point, away from Γ, VASP relaxed 24 defect structures with PBEsol, and then, with r²SCAN, the best at each charge that the defect held. A relaxation stops, often at its first step in the second functional, once it is predicted to gain under 4 meV more in the first or 8 meV in the second, and that gain is counted. One that runs out of steps may have up to 50 meV left. The size correction (after Kumagai and Oba) uses a static permittivity of 8.6 to 10.8 by axis.", "Each charge's spin was chosen at a k-point that splits degenerate levels, and in PBEsol unless another came close there, so a higher one may be the true one. Only its likeliest places were calculated, so a lower one may have been missed. Only the nearest neighbours are listed, so longer bonds may be left out.", "The remaining notes are on the crystal's structure and ground state.", "The gap in r²SCAN is typically 20 to 30% too narrow, by our tests."], "caution": "Some of these results are doubtful; see the notes after them.", "structure": {"cell": {"a": 6.726, "b": 5.816, "c": 5.229}, "sites": [["Mg", "2a", 0, 0.1612, 0], ["Mg", "4b", 0.2476, 0.3309, 0.4993], ["Mo", "2a", 0, 0.8293, 0.4906], ["N", "2a", 0, 0.1351, 0.5969], ["N", "2a", 0, 0.8266, 0.1381], ["N", "4b", 0.2305, 0.6774, 0.5976]], "relaxed_in": "r²SCAN", "starting_structure": "a calculated one from the Materials Project"}, "values": {"host_band_gap_eV": 4.25, "stable_charges": [3, 2, 1, 0, -1], "further_charges_may_be_stable": true, "transition_levels": [{"charges": "+3/+2", "above_valence_band_eV": 0.11, "below_conduction_band_eV": 4.14}, {"charges": "+2/+1", "above_valence_band_eV": 0.52, "below_conduction_band_eV": 3.74}, {"charges": "+1/0", "above_valence_band_eV": 1.49, "below_conduction_band_eV": 2.76}, {"charges": "0/-1", "above_valence_band_eV": 2.97, "below_conduction_band_eV": 1.29}]}, "ground_state": {"method": "r²SCAN", "program": "our DFT code", "energy_above_hull_meV_per_atom": 0, "magnetic_order": "none"}, "notes_on_the_results": {"notes": ["VASP then ran HSE06 on eight of the defect's structures and on the perfect cell, with the atoms held. Those are the states that were stable in r²SCAN or might become so, and the hybrid hasn't tested any other charge. The valence-band top is the perfect cell's highest level, moved by r²SCAN's step from its k-point to the true top, and the gap of 4.3 eV is HSE06's by our DFT code.", "As the Fermi level rises through the gap, the defect's charge goes from +3 to +2, then +1, then 0, then −1. (+3/+2) lies 0.11 eV above the valence-band top and 4.14 eV below the conduction-band bottom. (+2/+1) lies 0.52 eV above the valence-band top and 3.74 eV below the conduction-band bottom. (+1/0) lies 1.49 eV above the valence-band top and 2.76 eV below the conduction-band bottom. (0/−1) lies 2.97 eV above the valence-band top and 1.29 eV below the conduction-band bottom.", "Counting from the valence-band top, the study from r²SCAN's energies, in the same gap, has (+3/+2) at 0.25 eV; (+2/+1) at 0.64 eV; (+1/0) at 1.45 eV; (0/−1) at 2.92 eV; (−1/−3) at 4.22 eV.", "At a charge of −1, it has 1 N at 1.49 Å. At a charge of 0, with one unpaired electron and 80% of the atoms' spin on two N, it has 1 N at 1.38 Å, and one N atom has moved 0.8 Å away from it. At a charge of +1, it has 1 N at 1.25 Å, and one N atom has moved 0.7 Å away from it. At a charge of +2, with one unpaired electron and 70% of the atoms' spin on two N, it has 1 N at 1.20 Å. At a charge of +3, it has 1 N at 1.16 Å, and one Mg atom has moved 0.7 Å away from it.", "At a charge of +3, HSE06 leaves a force of 2.3 eV/Å, net of any in the perfect cell, on an atom, so that state might gain up to some tenths of an eV by relaxing.", "That near the valence-band top, and at so high a charge, (+3/+2) may not lie in the gap at all, given the error of the correction for the cell's size. The search stops at a charge of +3, though the defect has more electrons to lose. So a level may be missing where the Fermi level is low.", "HSE06 often makes so wide a gap too narrow, by a few tenths of an eV or, in the widest, by over 2 eV, so levels may lie further from one edge or both than is given, and one just inside the true gap may be missed.", "The remaining notes are on the crystal's structure and ground state.", "Learned potentials relaxed some other structures of this formula and put them higher, and DFT didn't calculate them, so one may still be lower."]}, "run_times": {"this_property": ["Our DFT code, r²SCAN single point (16 atoms, 48 k-points): 7 s on 4 vCPUs (AMD EPYC 9R45).", "Our DFT code, HSE06 single point with band energies (16 atoms, 36 k-points, bands at 6 k-points): 66 s on 16 vCPUs (AMD EPYC).", "Our DFT code, r²SCAN single point with band energies (16 atoms, 108 k-points, bands at 4 k-points): 15 s on 4 vCPUs (AMD EPYC).", "Our DFT code, r²SCAN DFPT Γ-point phonons, permittivity and Born charges with their ground state (16 atoms, 48 k-points, further k-points of its own for the field's response): 91 s on 4 vCPUs (Intel Xeon 6975P-C).", "pydefect, finite-size charge corrections, 43 runs: 2 to 3 s each on 4 vCPUs (AMD EPYC), summing to 92 s.", "Its runs, timed or not, include those on the perfect crystal, and the semilocal search for the defect's structures."]}}